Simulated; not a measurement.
{"formula": "Sc2PtAl3", "space_group": "P6_3/mmc", "property": "magnetic moments under pressure", "method": {"name": "r²SCAN, from cells of slightly less and more volume with the shape and atoms relaxed, at 0 K", "program": "dft", "known_error": "In our tests of r²SCAN on three strongly magnetic metals, the net moment's fall with pressure was within 12% of the measured one in two of them, but three times too small in YFe₂, and in 29 crystals whose d ln m/d ln V was 1 or more, another meta-GGA found no magnetic order in half, and typically differed by a factor of two in the rest."}, "notes": ["The values leave out spin–orbit coupling."], "caution": "The crystal's structure or ground state is in some doubt; see the notes after the results.", "structure": {"cell": {"a": 5.326, "c": 8.437}, "sites": [["Sc", "4f", "1/3", "2/3", 0.0634], ["Pt", "2a", 0, 0, 0], ["Al", "6h", 0.8314, 0.6628, 0.25]], "relaxed_in": "r²SCAN", "starting_structure": "a calculated one from the Open Quantum Materials Database"}, "values": {"log_moment_slope_with_log_volume": 1.08, "hydrostatic_bulk_modulus_GPa": 121}, "ground_state": {"method": "r²SCAN", "program": "dft", "energy_above_hull_meV_per_atom": 0, "magnetic_order": "ferromagnetic"}, "notes_on_the_results": {"notes": ["With 2% less and more volume (steps of 0.02 in ln V), and the shape and atoms relaxed, in the same magnetic order, the pressure changes by +2.51 and −2.31 GPa, which is a bulk modulus of 121 GPa. Each 1% of volume changes a by 0.36% and c by 0.27%.", "The integral of the spin density's size, which is 0.20 μB per atom, changes by −2.16% when squeezed and by +2.17% when stretched, so d ln m/d ln V is 1.08. The net moment changes by −0.019 and +0.019 μB per formula unit.", "The remaining notes are on the crystal's structure and ground state.", "DFT often gives a metal weak moments that the real one lacks, so this one's may not be real."]}, "run_times": {"this_property": ["r²SCAN relaxation in a fixed cell, 5 runs (12 atoms, 600 k-points, spin-polarised): from 14 s (1 step) to 29 s (3 steps) on 16 vCPUs (AMD EPYC), summing to 1.8 min."]}}